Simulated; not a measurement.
{"formula": "PbSbO2At", "space_group": "Cmcm", "property": "Mössbauer parameters", "of": {"nucleus": "121Sb"}, "method": {"name": "r²SCAN", "program": "dft", "known_error": "In our tests its isomer shifts missed 16 measured ones by 0.5 mm/s on average, and its quadrupole couplings missed 83 measured ones of various elements, three of them Sb's, by 10% in the median."}, "notes": ["The parameters are for atoms at rest. Velocities are for the γ ray of 37.13 keV. The coupling is eQVzz, for the ground level's tabulated quadrupole moment Q of −543 mb (Stone, IAEA, INDC(NDS)-0833, 2021).", "The isomer shift is against InSb, from the density at the nucleus by a straight line that is fitted to the measured shifts of 16 sites. In our tests that line put InSb itself at +0.47 mm/s, and not at zero. How well it ranks similar crystals hasn't been tested.", "Spin–orbit coupling is left out, which can move the gradients at and beside Pb, Sb and At. In our tests it moved some heavy elements' by next to nothing, and Bi's in Bi₂Se₃ by over half.", "The remaining notes are on the crystal's structure and ground state.", "Nearly all the compounds of At from which the hull is built are copies of like elements' compounds, so a missing competing phase is likelier than usual.", "Spin–orbit coupling, left out unless a result names it, is strong in At. In our r²SCAN tests it raised four astatides' formation energies by 0.2 eV per At atom, lowered KAtF₄'s by as much, and narrowed the astatides' gaps by up to 0.9 eV.", "The gap in r²SCAN is typically 20 to 30% too narrow, by our tests.", "With spin–orbit coupling a gap in r²SCAN is usually too narrow, so it needn't be nearer the real one than the gap without."], "structure": {"cell": {"a": 5.856, "b": 14.081, "c": 5.586}, "sites": [["Pb", "4c", 0, 0.0982, 0.25], ["Sb", "4c", 0, 0.4325, 0.25], ["O", "8e", 0.2805, 0, 0], ["At", "4c", 0, 0.757, 0.25]], "relaxed_in": "r²SCAN", "starting_structure": "a guess, made by putting other elements into another crystal's structure, with its cell estimated from like compounds, by learned potentials and a fit to DFT's volumes"}, "values": {"sites": {"Sb": {"isomer_shift_mm_per_s": -4.57, "quadrupole_coupling_mm_per_s": 10.95, "Vzz_1e21_V_per_m2": -25.0, "asymmetry": 0.24, "Vzz_axis": "along b"}}}, "ground_state": {"method": "r²SCAN", "program": "dft", "energy_above_hull_meV_per_atom": 0, "magnetic_order": "none"}, "notes_on_the_results": {"notes": ["By Löwdin's projections, Sb's valence shell holds 1.73 s and 1.95 p electrons, of which the p orbital along the axis of Vzz holds 0.85 electrons, and the two across it 0.55 each on average. These counts move charge from anions to cations, so they compare only between sites with like neighbours, and to about 0.03 electron. In our tests such counts followed large changes of a gradient, but not always those of about 10%. In a few test crystals an s electron was worth about −19 mm/s of shift, and a p electron +1."]}, "run_times": {"this_property": ["r²SCAN single point with electric field gradients (10 atoms, 160 k-points): 21 s on 4 vCPUs (Intel Xeon).", "r²SCAN single point (10 atoms, 160 k-points): 23 s on 4 vCPUs (Intel Xeon).", "Together these used 2.9 vCPU-minutes."]}}